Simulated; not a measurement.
{"formula": "Rb4AgI5", "space_group": "I4", "property": "Bader charges", "method": {"name": "r²SCAN+rVV10, with Bader's analysis of the density", "program": "our DFT code", "known_error": "In our tests on over 100 crystals, our DFT code's and VASP's mean charges of an element differed by 0.01 e in the median, and by about 0.3 e at most, in perchlorates, where our DFT code's match a calculation with all the electrons."}, "notes": ["Sites are numbered by element in the order of the structure's list, and are given only where an element's atoms differ by 0.05 e or more.", "A Bader charge is not an oxidation state: in a salt it's usually smaller, and in an alloy it also counts how the atoms share the space.", "Our own script averages the atoms' charges, and gives any maximum of the density on a bond between two like atoms of a non-metal or metalloid to those atoms.", "The values leave out spin–orbit coupling.", "The remaining notes are on the crystal's structure and ground state.", "r²SCAN+rVV10 puts Cu's and Ag's filled d levels too high, so such a compound's gap is typically 1 to 2 eV too narrow, and can close."], "values": {"mean_charges_e": {"Rb": 0.82, "Ag": 0.42, "I": -0.74}, "charges_of_unlike_sites_e": {"I1": -0.68, "I2": -0.75}, "mean_basin_volumes_Å3": {"Rb": 30.3, "Ag": 24.8, "I": 58.1}}, "structure": {"cell": {"a": 11.063, "c": 7.21}, "sites": [["Rb", "8c", 0.0878, 0.3028, 0], ["Ag", "2a", 0, 0, 0.4258], ["I", "2a", 0, 0, 0.0262], ["I", "8c", 0.0906, 0.2642, 0.5008]], "relaxed_in": "r²SCAN+rVV10", "starting_structure": "a calculated one from the Alexandria database"}, "ground_state": {"method": "r²SCAN+rVV10", "program": "our DFT code", "energy_above_hull_meV_per_atom": 59, "magnetic_order": "none"}, "run_times": {"this_property": ["Our DFT code, r²SCAN+rVV10 single point with Bader charges (10 atoms, 96 k-points): 56 s on 4 vCPUs (Intel Xeon)."]}}